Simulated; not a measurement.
{"material": "Cmcm TiSi₂(010) on Pm-3m RuAl(110)", "family": "joints between two conductors", "design": {"substrate": "RuAl", "film": "TiSi2 Cmcm", "fit": 1}, "method": "One abrupt interface between two stoichiometric slabs in vacuum, at 0 K, with the film strained to the substrate. Indices are on the axes of each space group's standard setting. Each crystal was relaxed beforehand in r²SCAN+rVV10 in VASP. The learned potential PET-MAD ranked its faces and endings, and with D3 chose the arrangement, and but for magnetic metals and some other magnets set the film's thinning and inner displacements and each slab's far face, which DFT holds as they are. r²SCAN+rVV10 in our DFT code (PAW, 480 eV, dipole correction) relaxed up to 6 Å on each side of the interface, and the same atoms of each slab alone, for up to three pairs of endings. The values are those of the pair with the highest work of separation less the cost of its two cuts, which is the potential's less what the bare slabs gain in DFT.", "check_against_measurements": {"summary": "The works were compared with published values for 30 pairs. The 6 pairs of solid elements, whose values rest on estimated surface energies, were 0.27 J/m² off (root mean square), but the 24 of a metal on a carbide, nitride or boride, mostly measured as liquid drops and then raised by 28% (the median by which the solid metals' calculated surface energies exceed their liquids' measured surface tensions), were 1.3 J/m² too high on average, and their differences hardly beat predicting none (1.15 against 1.26 J/m²). The work functions of 41 faces, nearly all of elements, were 0.31 eV off, and 0.11 eV too low on average. Works between other compounds, and the distance, are unchecked. About a fifth of the library was added after this comparison: most of its magnets, ordered alloys and semimetals, every crystal of over 24 atoms, and those with Pr, Nd or a noble gas.", "properties": {"work of separation": {"bar": "missed, with an error in a change of 1.18 J/m², against a bar of 0.45 and 1.44 for predicting no change", "least_change_taken_as_resolved": "1.45 J/m²"}, "contact potential": {"bar": "missed, with an error in a change of 0.41 eV, against a bar of 0.30 and 0.82 for predicting no change", "least_change_taken_as_resolved": "0.45 eV"}}}, "warnings": ["Nothing tests how far the two crystals would react in time, or whether this interface could be grown. Other faces, endings or oxygen contents can give very different values."], "substrate": {"formula": "RuAl", "space_group": "Pm-3m", "lattice_lengths_A": [2.979, 2.979, 2.979], "face": "(110)", "cells_in_the_ending": 1, "outer_planes_before_relaxing": "RuAl, RuAl at 2.1 Å", "on_the_relaxed_bare_face": "each element's outermost atom lies at a depth of 0.0 Å for Ru and 0.0 Å for Al", "bare_work_function_eV": 4.83}, "film": {"formula": "TiSi2", "space_group": "Cmcm", "lattice_lengths_A": [3.522, 13.501, 3.563], "face": "(010)", "cells_in_the_ending": 1, "outer_planes_before_relaxing": "Si₂, Ti at 2.0 Å, Si at 2.6 Å", "on_the_relaxed_bare_face": "each element's outermost atom lies at a depth of 0.0 Å for Si and 2.1 Å for Ti", "note": "The lattice lengths are the unstrained crystal's, and the bare levels the strained film's.", "bare_work_function_eV": 5.28}, "fit": "6 cells of TiSi₂(010) on 6 of RuAl(110), with [001] along [1-12], in 75.3 Å² and 144 atoms; the film is strained by +2.4% and −2.4% in the plane and +0.3% along its normal", "values": {"work_of_separation_J_per_m2": 4.38, "shortest_distance_across_A": 2.28, "contact_potential_eV": 0.46}, "standard_errors": {"work_of_separation_J_per_m2": 0.21, "contact_potential_eV": 0.53}, "definitions": {"work_of_separation_J_per_m2": "The energy to part the interface into two relaxed slabs, with the film still strained.", "shortest_distance_across_A": "The shortest distance between an atom of the substrate and one of the film.", "contact_potential_eV": "The film's work function less the substrate's, on the bare faces that join.", "standard_errors": "Rough allowances for tied endings, a field in a slab, charge in r²SCAN's bands or a semimetal's gap on the k-mesh. They aren't statistical, and leave out the method's own error."}, "search": ["the learned potential PET-MAD, with D3's dispersion, relaxed 30 placings of 3 pairs of endings, and has a work of separation of 4.55 J/m² for this one", "RuAl ends, before relaxing and in one cell of its face, in RuAl, RuAl at 2.1 Å", "TiSi₂ ends, before relaxing and in one cell of its face, in Si₂, Ti at 2.0 Å, Si at 2.6 Å"], "other_endings": ["in the same DFT with TiSi₂ ending in Si, Ti at 0.6 Å, Si₂ at 2.6 Å, which ranks 0.24 J/m² behind: contact potential −0.60 eV and work of separation 3.96 J/m², with a bare work function of 4.23 eV for TiSi₂ and Si–Ru nearest across (its joined cell's furthest atom, of Si, moved 0.61 Å)", "in the same DFT with TiSi₂ ending in Ti, Si at 0.6 Å, Si at 2.2 Å, Ti at 2.8 Å, which ranks 0.31 J/m² behind: contact potential −1.21 eV and work of separation 4.07 J/m², with a bare work function of 3.62 eV for TiSi₂ and Ti–Ru nearest across (its joined cell's furthest atom, of Si, moved 0.63 Å)", "another pair of endings ties with the first, in this ranking or in the potential's alone, so its values could have come first"], "bonding": "shortest distance across 2.28 Å (Si–Ru, the film's atom first); contacts within 1.17 times their covalent radii and 0.7 Å of both atoms' shortest: Si–Ru 23.9 per nm² at 2.28–2.82 Å, Si–Al 13.3 per nm² at 2.54–2.67 Å", "structure": {"cell_A": [[5.957, 4.212, 0.0], [-5.957, 8.425, 0.0], [0.0, 0.0, 38.4]], "symbols": "Ru Al Ru Al Ru Al Ru Al Ru Al Ru Al Ru Al Ru Al Ru Al Ru Al Ru Al Ru Al Ru Al Ru Al Ru Al Ru Al Ru Al Ru Al Ru Al Ru Al Ru Al Ru Al Ru Al Ru Al Ru Al Ru Al Ru Al Ru Al Ru Al Ru Al Ru Al Ru Al Ru Al Ru Al Ru Al Ru Al Ti Si Si Ti Si Si Ti Si Si Ti Si Si Ti Si Si Ti Si Si Ti Si Si Ti Si Si Ti Si Si Ti Si Si Ti Si Si Ti Si Si Ti Si Si Ti Si Si Ti Si Si Ti Si Si Ti Si Si Ti Si Si Ti Si Si Ti Si Si Ti Si Si Ti Si Si Ti Si Si Ti Si Si", "substrate_atoms": 72, "positions_from_the_learned_potential_A": [[-2.98, 6.32, 7.21], [-1.49, 4.21, 7.24], [2.98, 8.42, 9.32], [-1.49, 6.31, 9.28], [-2.98, 6.32, 11.39], [-1.49, 4.21, 11.4], [-2.97, 4.21, 13.49], [-1.5, 6.32, 13.47], [-3.02, 6.33, 15.56], [-1.47, 4.22, 15.59], [-2.99, 4.31, 17.77], [-1.48, 6.27, 17.43], [-2.98, 10.53, 7.21], [-1.49, 8.42, 7.24], [-2.98, 8.42, 9.32], [-1.49, 10.53, 9.28], [-2.98, 10.53, 11.39], [-1.49, 8.42, 11.4], [-2.99, 8.43, 13.49], [-1.49, 10.53, 13.47], [-2.98, 10.52, 15.58], [-1.52, 8.41, 15.57], [-3.03, 8.34, 17.88], [-1.52, 10.46, 17.51], [0.0, 2.1, 7.21], [-4.46, 8.42, 7.24], [0.0, 12.63, 9.32], [1.49, 2.1, 9.28], [0.0, 2.1, 11.39], [-4.47, 8.42, 11.4], [5.95, 4.21, 13.51], [1.48, 2.11, 13.48], [0.0, 2.1, 15.64], [-4.48, 8.42, 15.61], [-0.01, 12.6, 18.17], [1.51, 2.12, 17.52], [0.0, 6.32, 7.21], [1.49, 4.21, 7.24], [0.0, 4.21, 9.32], [1.49, 6.31, 9.28], [0.0, 6.32, 11.39], [1.49, 4.21, 11.4], [0.01, 4.2, 13.5], [1.51, 6.32, 13.47], [0.02, 6.32, 15.54], [1.52, 4.22, 15.59], [0.13, 4.3, 17.88], [1.55, 6.39, 17.5], [0.0, 10.53, 7.21], [1.49, 8.42, 7.24], [0.0, 8.42, 9.32], [1.49, 10.53, 9.28], [0.0, 10.53, 11.39], [1.49, 8.42, 11.4], [-0.0, 8.43, 13.49], [1.48, 10.53, 13.47], [-0.02, 10.53, 15.6], [1.48, 8.43, 15.58], [-0.1, 8.29, 17.85], [1.39, 10.45, 17.57], [2.98, 6.32, 7.21], [4.47, 4.21, 7.24], [2.98, 4.21, 9.32], [4.47, 6.31, 9.28], [2.98, 6.32, 11.39], [4.47, 4.21, 11.4], [2.99, 4.21, 13.5], [-1.48, 2.11, 13.48], [3.03, 6.34, 15.6], [4.47, 4.22, 15.62], [3.03, 4.25, 17.88], [-1.46, 2.23, 17.65], [-0.98, 7.6, 31.19], [-0.49, 10.06, 30.96], [-1.98, 9.0, 29.26], [0.51, 8.65, 28.58], [-0.98, 7.6, 26.63], [-0.49, 10.06, 26.61], [-1.97, 9.01, 24.63], [0.5, 8.65, 24.02], [-2.96, 10.4, 22.49], [-0.5, 10.06, 21.85], [-1.72, 9.06, 19.7], [0.71, 8.79, 19.91], [2.0, 9.7, 31.19], [-3.47, 7.95, 30.96], [1.0, 11.11, 29.26], [-2.47, 6.55, 28.58], [2.0, 9.71, 26.63], [-3.46, 7.95, 26.61], [1.01, 11.11, 24.63], [-2.46, 6.56, 24.01], [0.02, 12.51, 22.47], [-3.44, 7.95, 21.82], [0.92, 11.24, 20.01], [-2.71, 6.38, 19.63], [-2.97, 10.41, 31.19], [3.48, 4.44, 30.96], [2.0, 3.39, 29.26], [-1.48, 11.46, 28.58], [-2.97, 10.41, 26.63], [3.49, 4.44, 26.61], [2.0, 3.39, 24.63], [-1.47, 11.47, 24.02], [0.99, 4.78, 22.48], [3.47, 4.43, 21.88], [1.82, 3.4, 19.76], [4.36, 3.13, 19.79], [0.01, 12.51, 31.19], [0.51, 2.33, 30.96], [4.97, 5.49, 29.26], [-4.46, 9.35, 28.58], [0.01, 12.51, 26.63], [0.51, 2.34, 26.61], [4.98, 5.49, 24.63], [-4.45, 9.35, 24.02], [3.99, 6.91, 22.52], [0.55, 2.33, 21.87], [5.02, 5.46, 20.03], [-4.33, 9.34, 19.78], [1.0, 4.79, 31.19], [1.5, 7.25, 30.96], [0.01, 6.2, 29.26], [2.49, 5.84, 28.58], [1.0, 4.79, 26.63], [1.5, 7.25, 26.61], [0.01, 6.2, 24.63], [2.49, 5.84, 24.03], [-0.98, 7.62, 22.44], [1.48, 7.19, 21.81], [-0.02, 6.23, 19.62], [2.61, 5.78, 19.82], [3.98, 6.9, 31.19], [-1.48, 5.14, 30.96], [2.99, 8.3, 29.26], [-0.49, 3.74, 28.58], [3.98, 6.9, 26.63], [-1.48, 5.14, 26.61], [2.99, 8.3, 24.63], [-0.49, 3.74, 24.04], [1.99, 9.7, 22.51], [-1.47, 5.19, 21.81], [3.02, 8.18, 20.07], [-0.59, 3.66, 19.95]], "relaxed_positions_A": [[-2.98, 6.32, 7.21], [-1.49, 4.21, 7.24], [2.98, 8.42, 9.32], [-1.49, 6.31, 9.28], [-2.98, 6.32, 11.39], [-1.49, 4.21, 11.4], [-2.97, 4.21, 13.51], [-1.49, 6.32, 13.48], [-3.02, 6.33, 15.57], [-1.46, 4.23, 15.62], [-2.98, 4.32, 17.77], [-1.48, 6.27, 17.45], [-2.98, 10.53, 7.21], [-1.49, 8.42, 7.24], [-2.98, 8.42, 9.32], [-1.49, 10.53, 9.28], [-2.98, 10.53, 11.39], [-1.49, 8.42, 11.4], [-2.99, 8.43, 13.51], [-1.49, 10.53, 13.48], [-2.98, 10.52, 15.6], [-1.51, 8.4, 15.6], [-3.02, 8.32, 17.91], [-1.51, 10.46, 17.53], [0.0, 2.1, 7.21], [-4.46, 8.42, 7.24], [0.0, 12.63, 9.32], [1.49, 2.1, 9.28], [0.0, 2.1, 11.39], [-4.47, 8.42, 11.4], [5.96, 4.21, 13.53], [1.48, 2.11, 13.5], [0.0, 2.11, 15.65], [-4.49, 8.42, 15.64], [0.0, 12.59, 18.22], [1.51, 2.11, 17.55], [0.0, 6.32, 7.21], [1.49, 4.21, 7.24], [0.0, 4.21, 9.32], [1.49, 6.31, 9.28], [0.0, 6.32, 11.39], [1.49, 4.21, 11.4], [0.01, 4.2, 13.51], [1.51, 6.32, 13.48], [0.03, 6.31, 15.56], [1.53, 4.22, 15.63], [0.12, 4.3, 17.91], [1.56, 6.39, 17.53], [0.0, 10.53, 7.21], [1.49, 8.42, 7.24], [0.0, 8.42, 9.32], [1.49, 10.53, 9.28], [0.0, 10.53, 11.39], [1.49, 8.42, 11.4], [-0.0, 8.43, 13.51], [1.48, 10.53, 13.47], [-0.02, 10.53, 15.61], [1.47, 8.42, 15.61], [-0.1, 8.29, 17.89], [1.39, 10.45, 17.58], [2.98, 6.32, 7.21], [4.47, 4.21, 7.24], [2.98, 4.21, 9.32], [4.47, 6.31, 9.28], [2.98, 6.32, 11.39], [4.47, 4.21, 11.4], [2.99, 4.21, 13.52], [-1.48, 2.11, 13.48], [3.03, 6.34, 15.6], [4.48, 4.22, 15.65], [3.03, 4.27, 17.91], [-1.46, 2.24, 17.67], [-0.99, 7.59, 31.26], [-0.5, 10.05, 31.04], [-1.99, 9.0, 29.33], [0.49, 8.65, 28.65], [-0.99, 7.59, 26.7], [-0.5, 10.05, 26.68], [-1.98, 9.0, 24.7], [0.5, 8.64, 24.1], [-2.97, 10.39, 22.55], [-0.53, 10.06, 21.92], [-1.69, 9.06, 19.72], [0.74, 8.83, 19.95], [1.98, 9.7, 31.26], [-3.48, 7.94, 31.04], [0.99, 11.1, 29.33], [-2.48, 6.54, 28.65], [1.98, 9.7, 26.7], [-3.48, 7.95, 26.68], [0.99, 11.1, 24.7], [-2.47, 6.55, 24.09], [0.01, 12.51, 22.53], [-3.45, 7.95, 21.9], [0.92, 11.23, 20.07], [-2.72, 6.37, 19.69], [-2.98, 10.4, 31.26], [3.47, 4.43, 31.04], [1.98, 3.38, 29.33], [-1.49, 11.45, 28.65], [-2.98, 10.4, 26.7], [3.48, 4.44, 26.68], [1.99, 3.38, 24.7], [-1.48, 11.45, 24.1], [0.97, 4.79, 22.53], [3.45, 4.41, 21.95], [1.81, 3.39, 19.79], [4.36, 3.12, 19.84], [-0.0, 12.51, 31.26], [0.49, 2.33, 31.04], [4.96, 5.49, 29.33], [-4.47, 9.35, 28.65], [-0.0, 12.51, 26.7], [0.5, 2.33, 26.68], [4.97, 5.49, 24.7], [-4.47, 9.35, 24.1], [3.98, 6.89, 22.57], [0.55, 2.33, 21.95], [5.02, 5.46, 20.08], [-4.33, 9.34, 19.83], [0.99, 4.78, 31.26], [1.49, 7.24, 31.04], [-0.0, 6.19, 29.33], [2.48, 5.84, 28.65], [0.99, 4.79, 26.7], [1.49, 7.24, 26.68], [0.0, 6.19, 24.7], [2.47, 5.84, 24.11], [-0.98, 7.6, 22.5], [1.5, 7.21, 21.86], [-0.02, 6.24, 19.67], [2.61, 5.75, 19.88], [3.97, 6.89, 31.26], [-1.49, 5.14, 31.04], [2.98, 8.3, 29.33], [-0.5, 3.73, 28.65], [3.97, 6.89, 26.7], [-1.49, 5.14, 26.68], [2.98, 8.3, 24.7], [-0.49, 3.74, 24.12], [1.97, 9.71, 22.56], [-1.5, 5.18, 21.86], [3.02, 8.14, 20.06], [-0.59, 3.64, 20.0]], "largest_force_eV_per_A": 0.017}, "run_times": ["structure search with the learned potential PET-MAD and D3 (144 atoms): 186 s on 16 vCPUs (Intel Xeon).", "r²SCAN+rVV10 relaxation of a slab in our DFT code, 7 runs (72 to 144 atoms): 34 to 302 s each on 16 vCPUs (AMD EPYC, Intel Xeon).", "r²SCAN+rVV10 single point of a slab in our DFT code, 7 runs (72 to 144 atoms): 53 to 493 s each on 16 vCPUs (AMD EPYC, Intel Xeon)."]}